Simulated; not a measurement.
{"formula": "Ba2ZrS4", "space_group": "I4/mmm", "property": "point defect", "of": {"defect": "Al on Zr's site"}, "method": {"name": "HSE06 supercell at one k-point, with the atoms held where r²SCAN+rVV10 left them after a search in PBEsol, and corrected for its size", "program": "VASP 6.6.1, with our DFT code for the band gap and the permittivities, and pydefect 0.10.1 for the correction", "known_error": "Only two deep acceptors' levels were checked, which were 0.06 and 0.13 eV deeper than measured."}, "notes": ["Charges from +3 to −1 were calculated, in a supercell of 56 atoms whose images lie 9.9 Å apart. There, at one mean-value k-point, away from Γ, VASP relaxed 17 defect structures with PBEsol, and then, with r²SCAN+rVV10, the best at each charge that the defect held. A relaxation stops, often at its first step in the second functional, once it is predicted to gain under 4 meV more in the first or 8 meV in the second, and that gain is counted. One that runs out of steps may have up to 50 meV left. The size correction (after Kumagai and Oba) uses a static permittivity of 17 to 47 by axis.", "VASP then ran HSE06 on six of the defect's structures and on the perfect cell, with the atoms held. Those are the states that were stable in r²SCAN or might become so, and the hybrid hasn't tested any other charge. The valence-band top is the perfect cell's highest level, moved by r²SCAN's step from its k-point to the true top, and the gap of 1.4 eV is HSE06's by our DFT code.", "Only the nearest neighbours are listed, so longer bonds may be left out."], "caution": "Some of these results are doubtful; see the notes after them.", "structure": {"cell": {"a": 4.959, "c": 15.761}, "sites": [["Ba", "4e", 0, 0, 0.3582], ["Zr", "2a", 0, 0, 0], ["S", "4c", 0, 0.5, 0], ["S", "4e", 0, 0, 0.1636]], "relaxed_in": "r²SCAN+rVV10", "starting_structure": "a calculated one from the Materials Project"}, "values": {"host_band_gap_eV": 1.36, "stable_charges": [2, 0, -1], "further_charges_may_be_stable": true, "transition_levels": [{"charges": "+2/0", "above_valence_band_eV": 0.11, "below_conduction_band_eV": 1.25}, {"charges": "0/-1", "above_valence_band_eV": 0.38, "below_conduction_band_eV": 0.98}]}, "ground_state": {"method": "r²SCAN+rVV10", "program": "our DFT code", "energy_above_hull_meV_per_atom": 0, "magnetic_order": "none"}, "notes_on_the_results": {"notes": ["The perfect crystal gains by a distortion that a defect or a carrier set off in another calculation, so it is probably unstable at 0 K, and these numbers are for the undistorted form.", "As the Fermi level rises through the gap, the defect's charge goes from +2 to 0, then −1. (+2/0) lies 0.11 eV above the valence-band top and 1.25 eV below the conduction-band bottom. It takes more than one electron at once, but there the charge +1 lies 0.08 eV higher, so near that a negative U isn't shown. (0/−1) lies 0.38 eV above the valence-band top and 0.98 eV below the conduction-band bottom.", "Counting from the valence-band top, the study from r²SCAN+rVV10's energies, in the same gap, has (+1/0) at 0.37 eV; (0/−1) at 0.43 eV. Not all of that study's levels are settled.", "At a charge of −1, it has 6 S at 2.43 to 2.47 Å, where Zr had 6 S at 2.48 to 2.58 Å. At a charge of 0, with one unpaired electron and 77% of the atoms' spin on two S, it has 6 S at 2.37 to 2.46 Å, where Zr had 6 S at 2.48 to 2.58 Å. At a charge of +2, with one unpaired electron and 64% of the atoms' spin on four S, it has 6 S at 2.31 to 2.41 Å, where Zr had 6 S at 2.48 to 2.58 Å, and lies 0.3 Å off the site, and 2 S atoms have moved 0.7 to 0.8 Å off their sites, and two S have formed a bond of 2.09 Å.", "That near the valence-band top, and at so high a charge, (+2/0) may not lie in the gap at all, given the error of the correction for the cell's size.", "The remaining notes are on the crystal's structure and ground state.", "At its size, the gap in r²SCAN+rVV10 is typically 20 to 40% too narrow, by our tests, and can be under half the real one."]}, "run_times": {"this_property": ["Our DFT code, r²SCAN single point, 2 runs (7 atoms): 6 s (75 k-points) and 11 s (243 k-points) on 4 vCPUs (AMD EPYC).", "Our DFT code, r²SCAN single point with band energies, 3 runs (7 atoms, 147 k-points): from 7 s (bands at 4 k-points) to 12 s (bands at 66 k-points) on 4 vCPUs (AMD EPYC), summing to 28 s.", "Our DFT code, HSE06 single point with band energies (7 atoms, 72 k-points, bands at 1 k-point): 32 s on 16 vCPUs (AMD EPYC).", "Our DFT code, r²SCAN DFPT Γ-point phonons, permittivity and Born charges with their ground state (7 atoms, 147 k-points, 1,176-point k-mesh for the density and further k-points of its own for the field's response): 52 s on 16 vCPUs (AMD EPYC).", "Our DFT code, r²SCAN DFPT Γ-point phonons with their ground state (7 atoms, 512 k-points): 44 s on 16 vCPUs (AMD EPYC).", "pydefect, finite-size charge corrections, 28 runs: 2 to 4 s each on 4 vCPUs (AMD EPYC), summing to 75 s.", "Its runs, timed or not, include those on the perfect crystal, and the semilocal search for the defect's structures."]}}